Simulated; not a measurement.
{"formula": "CaMgSbI", "space_group": "R-3m", "property": "relaxed structure and formation energy", "method": {"name": "r²SCAN+rVV10", "program": "dft", "known_error": "On layered crystals in our tests, it missed measured formation enthalpies by 0.08 eV per atom and volumes by 1.9% on average. Its competing phases and elements may have used any of our builds. Put on one zero, their energies agreed within 0.13 meV per atom in nine of ten, but about one magnetic run in fifty ended in another state."}, "notes": ["The values with spin–orbit coupling rest on a further run, with no atom moved. All the others leave it out.", "The hull is built from a list of measured and predicted phases of these elements, in the same method. Most of those were relaxed by a learned potential and then loosely by DFT, which in a few left the potential's cell as it was.", "Our list of phases has no other structure of this formula, so none was compared.", "The gap in r²SCAN+rVV10 is typically 20 to 30% too narrow, by our tests.", "With spin–orbit coupling a gap in r²SCAN+rVV10 is usually too narrow, so it needn't be nearer the real one than the gap without."], "structure": {"cell": {"a": 4.604, "c": 43.21}, "sites": [["Ca", "6c", 0, 0, 0.088], ["Mg", "6c", 0, 0, 0.3106], ["Sb", "6c", 0, 0, 0.378], ["I", "6c", 0, 0, 0.2061]], "relaxed_in": "r²SCAN+rVV10", "before_relaxation": {"source": "a calculated one from the Alexandria database", "space_group": "R-3m", "cell": {"a": 4.654, "c": 45.327}, "sites": [["Ca", "6c", 0, 0, 0.0846], ["Mg", "6c", 0, 0, 0.3116], ["Sb", "6c", 0, 0, 0.3764], ["I", "6c", 0, 0, 0.2112]]}}, "values": {"formation_energy_eV_per_atom": -1.237, "energy_above_hull_meV_per_atom": 7, "cohesive_energy_eV_per_atom": 3.31, "band_gap_eV": 1.83, "gap_is_direct": false, "least_direct_gap_eV": 2.59, "density_g_per_cm3": 3.93, "volume_Å3_per_atom": 33.06, "magnetic_order": "none", "formation_energy_with_spin_orbit_eV_per_atom": -1.229, "band_gap_with_spin_orbit_eV": 1.63, "least_direct_gap_with_spin_orbit_eV": 2.4, "dimensions_of_bonding": 2, "is_polar": false, "nearest_neighbours_Å": {"Mg–Sb": 2.82, "Ca–I": 3.15}, "neighbours": {"Ca": "3 I at 3.15 Å and 3 Sb at 3.25 Å", "Mg": "4 Sb (3 at 2.82 and 1 at 2.91 Å) and 3 Mg at 3.30 Å", "Sb": "4 Mg (3 at 2.82 and 1 at 2.91 Å) and 3 Ca at 3.25 Å", "I": "3 Ca at 3.15 Å [ICa₃ trigonal pyramid]"}, "shortest_distances_of_other_pairs_Å": {"Ca–Mg": 3.88}, "lowest_mixture_of_other_formulas": [{"formula": "CaMg2Sb2", "space_group": "P-3m1", "share_of_atoms": 0.625, "formation_energy_eV_per_atom": -0.881, "structure_is_from": "the Materials Project"}, {"formula": "CaI2", "space_group": "P-3m1", "share_of_atoms": 0.375, "formation_energy_eV_per_atom": -1.849, "structure_is_from": "the Materials Project"}], "energy_above_that_mixture_meV_per_atom": 7}, "notes_on_the_results": {"notes": ["DFT reaches this structure both by itself and after a learned potential has taken the relaxation's first steps. No distortion of lower symmetry was looked for, except any that an order of spins or orbitals brings, so the crystal may be unstable against one.", "Through its 3 I, Ca shares corners with 6 Ca (Ca–I–Ca 94°). That count leaves out Mg and Sb.", "The strongest bonds, judged by their lengths, form layers, and the shortest contact between those is I–I at 4.32 Å.", "The formation energy is relative to fcc Ca, hcp Mg, rhombohedral Sb and solid I₂.", "No moments survive from a start with parallel spins.", "The band gap is indirect, from Γ to the zone-boundary point k = (0, 0.5, 1). The least direct gap lies at the zone-boundary point k = (0, 0.5, 1). Here k is in the reciprocal axes of the conventional cell."]}, "run_times": {"relaxation_and_ground_state": ["The learned potential PET-MAD, first guess at the structure, which DFT may not use (8 atoms): 11 s on 4 vCPUs (AMD EPYC).", "r²SCAN+rVV10 single point, 3 runs (8 atoms): from 9 s (25 k-points) to 20 s (49 k-points, spin-polarised) on 4 vCPUs (Intel Xeon), summing to 48 s.", "r²SCAN+rVV10 relaxation, 3 runs (8 atoms): from 17 s (25 k-points, 4 steps) to 24 s (49 k-points, 6 steps) on 4 vCPUs (Intel Xeon), summing to 59 s.", "r²SCAN+rVV10 relaxation (8 atoms, 169 k-points, 3 steps): 9 s on 16 vCPUs (Intel Xeon).", "r²SCAN+rVV10 single point with band energies, 2 runs (8 atoms, 49 k-points): 8 s (bands at 42 k-points) and 8 s (bands at 22 k-points) on 4 vCPUs.", "r²SCAN+rVV10+SOC single point with band energies, 2 runs (8 atoms, 25 k-points): 6 s (with a search for the band edges over many further k-points) and 9 s (bands at 8 k-points) on 16 vCPUs.", "Together these used 15 vCPU-minutes."]}}